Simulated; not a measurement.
{"material": "Si₀.₂₁₈₇₅Ge₀.₇₈₁₂₅/Ge on Ge(110)", "family": "junctions of silicon, germanium and tin", "design": {"substrate": "Ge", "face": "110", "first": "Si0.21875Ge0.78125", "second": "Ge"}, "junction": "Si₀.₂₁₈₇₅Ge₀.₇₈₁₂₅/Ge on Ge(110)", "substrate": "Ge", "face": "110", "method": "VASP. Each layer is strained to the substrate's lattice and relaxed in r²SCAN+rVV10. Its band edges are HSE06's, plus the shift that spin–orbit coupling gives the valence edge in r²SCAN. A superlattice of the two, relaxed in r²SCAN, lines them up. An alloy's conduction edge is the centre of its lowest unfolded valley. Its valence edge comes from the centre of its cell's three top levels, split again by the standard three-band formula, with its parents' calculated splitting under this strain and the cell's own strength of spin–orbit coupling.", "check_against_measurements": {"summary": "Against 19 measured junctions on (001), the barrier for holes missed by 0.10 eV on average, which passed narrowly. Most were measured by only one laboratory each, 17 have pure silicon as one side, and only three differ in tin, by up to 10%. The four barriers for electrons all join silicon to alloys with at most 35% germanium, so those in germanium-rich or tin alloys are unchecked, as are junctions of germanium with its tin alloys, the (110) face and the gaps.", "properties": {"barrier for holes": {"bar": "met", "least_change_taken_as_resolved": "0.2 eV"}, "barrier for electrons": {"bar": "missed, with only four measured junctions against the six needed, though those were 0.05 eV off on average", "least_change_taken_as_resolved": "0.2 eV"}}}, "limits": "The atoms are at rest and the interfaces abrupt. Each layer is taken as coherent and uniform, whether or not it could be grown so. This method's gaps are mostly too small, by up to about 0.3 eV in cubic III–V compounds, 0.5 in cubic II–VI ones and 0.9 in ZnO, so it can close a narrow gap that is really open. Against the centre of the top levels in cells of 256 atoms, in r²SCAN without spin–orbit coupling, an alloy's valence edge was mostly within 0.04 eV, but up to 0.12 too low in alloys of very unlike anions, whose highest, partly localised level lay up to 0.18 above it. The small cell also mixes the valleys, so the conduction edge can lie 0.3 eV above the cell's lowest level, and is then uncertain by about 0.1.", "definition": "A barrier is the step in energy that a carrier meets in passing from the first layer into the second, as the mean of the superlattice's two interfaces. For electrons it is the second layer's conduction edge less the first's, and for holes the first layer's valence edge less the second's.", "barriers_eV": {"HSE06": {"electrons": 0.034, "holes": -0.108}, "HSE06 with spin–orbit coupling": {"electrons": 0.034, "holes": -0.15}}, "alignment_as_calculated": "of type II, with electrons in the first layer and holes in the second, whose edges lie 0.68 eV apart, though its smaller barrier is near enough to zero for the method's error to change the type", "first_layer": {"material": "Si0.21875Ge0.78125", "cell": "one special quasirandom structure of 32 atoms", "unstrained_a_by_Vegards_law_A": 5.602, "mean_strain_in_plane_percent": 0.86, "strain_along_growth_axis_percent": -0.48, "mean_tensile_stress_in_plane_GPa": 1.7, "mean_bond_lengths_A": {"Ge–Ge": 2.453, "Si–Ge": 2.413, "Si–Si": 2.379}, "band_gap_eV": {"HSE06": 0.886, "HSE06 with spin–orbit coupling": 0.832}, "HSE06_valleys_above_conduction_edge_eV": {"L": [0.01, 0.0, 0.14, 0.12], "Δ": [0.08, 0.08, 0.11], "X": [0.21, 0.21, 0.18], "Γ": [0.48]}, "splitting_of_top_two_valence_bands_from_its_parents_under_this_strain_eV": 0.076, "small_cells_own_highest_level_above_the_valence_edge_eV": 0.013, "structure_before_relaxing": {"cell_A": [[7.99, 0.0, 0.0], [0.0, 11.3, 0.0], [0.0, 0.0, 7.882]], "symbols": ["Ge", "Si", "Ge", "Si", "Si", "Si", "Ge", "Ge", "Ge", "Si", "Ge", "Si", "Ge", "Ge", "Ge", "Ge", "Ge", "Ge", "Si", "Ge", "Ge", "Ge", "Ge", "Ge", "Ge", "Ge", "Ge", "Ge", "Ge", "Ge", "Ge", "Ge"], "positions_A": [[0.0, 0.0, 0.985], [0.0, 1.412, 2.956], [1.998, 2.825, 2.956], [1.998, 4.238, 0.985], [0.0, 0.0, 4.926], [0.0, 1.412, 6.897], [1.998, 2.825, 6.897], [1.998, 4.238, 4.926], [0.0, 5.65, 0.985], [0.0, 7.062, 2.956], [1.998, 8.475, 2.956], [1.998, 9.888, 0.985], [0.0, 5.65, 4.926], [0.0, 7.062, 6.897], [1.998, 8.475, 6.897], [1.998, 9.888, 4.926], [3.995, 0.0, 0.985], [3.995, 1.412, 2.956], [5.993, 2.825, 2.956], [5.993, 4.238, 0.985], [3.995, 0.0, 4.926], [3.995, 1.412, 6.897], [5.993, 2.825, 6.897], [5.993, 4.238, 4.926], [3.995, 5.65, 0.985], [3.995, 7.062, 2.956], [5.993, 8.475, 2.956], [5.993, 9.888, 0.985], [3.995, 5.65, 4.926], [3.995, 7.062, 6.897], [5.993, 8.475, 6.897], [5.993, 9.888, 4.926]]}, "structure_after_relaxing": {"cell_A": [[7.99, 0.0, 0.0], [0.0, 11.3, 0.0], [0.0, 0.0, 7.885]], "symbols": ["Ge", "Si", "Ge", "Si", "Si", "Si", "Ge", "Ge", "Ge", "Si", "Ge", "Si", "Ge", "Ge", "Ge", "Ge", "Ge", "Ge", "Si", "Ge", "Ge", "Ge", "Ge", "Ge", "Ge", "Ge", "Ge", "Ge", "Ge", "Ge", "Ge", "Ge"], "positions_A": [[0.023, 0.024, 0.989], [-0.018, 1.417, 2.974], [1.966, 2.814, 2.935], [1.982, 4.228, 0.991], [0.0, 0.052, 4.924], [0.007, 1.396, 6.882], [1.96, 2.82, 6.922], [1.985, 4.237, 4.924], [0.025, 5.638, 1.017], [0.008, 7.068, 2.947], [1.961, 8.484, 2.934], [1.984, 9.904, 0.995], [0.001, 5.669, 4.896], [0.005, 7.062, 6.907], [1.989, 8.507, 6.922], [1.958, 9.93, 4.92], [3.971, -0.028, 0.995], [4.015, 1.44, 2.949], [6.025, 2.788, 2.955], [6.01, 4.207, 1.016], [3.995, 0.002, 4.92], [3.986, 1.417, 6.908], [6.028, 2.791, 6.9], [6.007, 4.213, 4.897], [3.972, 5.603, 0.99], [3.986, 7.072, 2.952], [6.027, 8.453, 2.956], [6.005, 9.898, 0.99], [3.996, 5.632, 4.924], [3.99, 7.067, 6.903], [6.001, 8.476, 6.899], [6.032, 9.921, 4.924]]}}, "second_layer": {"material": "Ge", "cell": "four atoms", "unstrained_a_by_Vegards_law_A": 5.65, "mean_strain_in_plane_percent": 0.0, "strain_along_growth_axis_percent": -0.0, "mean_tensile_stress_in_plane_GPa": -0.1, "mean_bond_lengths_A": {"Ge–Ge": 2.447}, "band_gap_eV": {"HSE06": 0.812, "HSE06 with spin–orbit coupling": 0.716}, "HSE06_valleys_above_conduction_edge_eV": {"L": [-0.0, -0.0, 0.0, 0.0], "Γ": [0.09], "Δ": [0.24, 0.24, 0.24], "X": [0.44, 0.44, 0.44]}, "r2SCAN_splitting_of_top_two_valence_bands_eV": 0.0, "structure_before_relaxing": {"cell_A": [[3.995, 0.0, 0.0], [0.0, 5.65, 0.0], [0.0, 0.0, 3.995]], "symbols": ["Ge", "Ge", "Ge", "Ge"], "positions_A": [[0.0, 0.0, 0.999], [0.0, 1.412, 2.996], [1.998, 2.825, 2.996], [1.998, 4.238, 0.999]]}, "structure_after_relaxing": {"cell_A": [[3.995, 0.0, 0.0], [0.0, 5.65, 0.0], [0.0, 0.0, 3.995]], "symbols": ["Ge", "Ge", "Ge", "Ge"], "positions_A": [[0.0, 0.0, 0.999], [0.0, 1.412, 2.996], [1.998, 2.825, 2.996], [1.998, 4.238, 0.999]]}}, "superlattice_before_relaxing": {"cell_A": [[7.99, 0.0, 0.0], [0.0, 11.3, 0.0], [0.0, 0.0, 31.75]], "symbols": ["Ge", "Si", "Ge", "Si", "Si", "Si", "Ge", "Ge", "Ge", "Si", "Ge", "Si", "Ge", "Ge", "Ge", "Ge", "Ge", "Ge", "Si", "Ge", "Ge", "Ge", "Ge", "Ge", "Ge", "Ge", "Ge", "Ge", "Ge", "Ge", "Ge", "Ge", "Ge", "Si", "Ge", "Si", "Si", "Si", "Ge", "Ge", "Ge", "Si", "Ge", "Si", "Ge", "Ge", "Ge", "Ge", "Ge", "Ge", "Si", "Ge", "Ge", "Ge", "Ge", "Ge", "Ge", "Ge", "Ge", "Ge", "Ge", "Ge", "Ge", "Ge", "Ge", "Ge", "Ge", "Ge", "Ge", "Ge", "Ge", "Ge", "Ge", "Ge", "Ge", "Ge", "Ge", "Ge", "Ge", "Ge", "Ge", "Ge", "Ge", "Ge", "Ge", "Ge", "Ge", "Ge", "Ge", "Ge", "Ge", "Ge", "Ge", "Ge", "Ge", "Ge", "Ge", "Ge", "Ge", "Ge", "Ge", "Ge", "Ge", "Ge", "Ge", "Ge", "Ge", "Ge", "Ge", "Ge", "Ge", "Ge", "Ge", "Ge", "Ge", "Ge", "Ge", "Ge", "Ge", "Ge", "Ge", "Ge", "Ge", "Ge", "Ge", "Ge", "Ge", "Ge"], "positions_A": [[0.023, 0.024, 0.989], [7.972, 1.417, 2.974], [1.966, 2.814, 2.935], [1.982, 4.228, 0.991], [0.0, 0.052, 4.924], [0.007, 1.396, 6.882], [1.96, 2.82, 6.922], [1.985, 4.237, 4.924], [0.025, 5.638, 1.017], [0.008, 7.068, 2.947], [1.961, 8.484, 2.934], [1.984, 9.904, 0.995], [0.001, 5.669, 4.896], [0.005, 7.062, 6.907], [1.989, 8.507, 6.922], [1.958, 9.93, 4.92], [3.971, 11.272, 0.995], [4.015, 1.44, 2.949], [6.025, 2.788, 2.955], [6.01, 4.207, 1.016], [3.995, 0.002, 4.92], [3.986, 1.417, 6.908], [6.028, 2.791, 6.9], [6.007, 4.213, 4.897], [3.972, 5.603, 0.99], [3.986, 7.072, 2.952], [6.027, 8.453, 2.956], [6.005, 9.898, 0.99], [3.996, 5.632, 4.924], [3.99, 7.067, 6.903], [6.001, 8.476, 6.899], [6.032, 9.921, 4.924], [0.023, 0.024, 8.874], [7.972, 1.417, 10.859], [1.966, 2.814, 10.819], [1.982, 4.228, 8.876], [0.0, 0.052, 12.809], [0.007, 1.396, 14.766], [1.96, 2.82, 14.807], [1.985, 4.237, 12.808], [0.025, 5.638, 8.902], [0.008, 7.068, 10.832], [1.961, 8.484, 10.819], [1.984, 9.904, 8.88], [0.001, 5.669, 12.781], [0.005, 7.062, 14.792], [1.989, 8.507, 14.806], [1.958, 9.93, 12.804], [3.971, 11.272, 8.88], [4.015, 1.44, 10.834], [6.025, 2.788, 10.84], [6.01, 4.207, 8.901], [3.995, 0.002, 12.804], [3.986, 1.417, 14.792], [6.028, 2.791, 14.785], [6.007, 4.213, 12.782], [3.972, 5.603, 8.875], [3.986, 7.072, 10.837], [6.027, 8.453, 10.84], [6.005, 9.898, 8.874], [3.996, 5.632, 12.808], [3.99, 7.067, 14.788], [6.001, 8.476, 14.784], [6.032, 9.921, 12.808], [7.99, 0.0, 16.768], [7.99, 1.412, 18.766], [1.998, 2.825, 18.766], [1.998, 4.238, 16.768], [7.99, 0.0, 20.763], [7.99, 1.412, 22.761], [1.998, 2.825, 22.761], [1.998, 4.238, 20.763], [7.99, 0.0, 24.759], [7.99, 1.412, 26.756], [1.998, 2.825, 26.756], [1.998, 4.238, 24.759], [7.99, 0.0, 28.754], [7.99, 1.412, 30.751], [1.998, 2.825, 30.751], [1.998, 4.238, 28.754], [7.99, 5.65, 16.768], [7.99, 7.062, 18.766], [1.998, 8.475, 18.766], [1.998, 9.888, 16.768], [7.99, 5.65, 20.763], [7.99, 7.062, 22.761], [1.998, 8.475, 22.761], [1.998, 9.888, 20.763], [7.99, 5.65, 24.759], [7.99, 7.062, 26.756], [1.998, 8.475, 26.756], [1.998, 9.888, 24.759], [7.99, 5.65, 28.754], [7.99, 7.062, 30.751], [1.998, 8.475, 30.751], [1.998, 9.888, 28.754], [3.995, 0.0, 16.768], [3.995, 1.412, 18.766], [5.993, 2.825, 18.766], [5.993, 4.238, 16.768], [3.995, 0.0, 20.763], [3.995, 1.412, 22.761], [5.993, 2.825, 22.761], [5.993, 4.238, 20.763], [3.995, 0.0, 24.759], [3.995, 1.412, 26.756], [5.993, 2.825, 26.756], [5.993, 4.238, 24.759], [3.995, 0.0, 28.754], [3.995, 1.412, 30.751], [5.993, 2.825, 30.751], [5.993, 4.238, 28.754], [3.995, 5.65, 16.768], [3.995, 7.062, 18.766], [5.993, 8.475, 18.766], [5.993, 9.888, 16.768], [3.995, 5.65, 20.763], [3.995, 7.062, 22.761], [5.993, 8.475, 22.761], [5.993, 9.888, 20.763], [3.995, 5.65, 24.759], [3.995, 7.062, 26.756], [5.993, 8.475, 26.756], [5.993, 9.888, 24.759], [3.995, 5.65, 28.754], [3.995, 7.062, 30.751], [5.993, 8.475, 30.751], [5.993, 9.888, 28.754]]}, "superlattice_after_relaxing": {"cell_A": [[7.99, 0.0, 0.0], [0.0, 11.3, 0.0], [0.0, 0.0, 31.75]], "symbols": ["Ge", "Si", "Ge", "Si", "Si", "Si", "Ge", "Ge", "Ge", "Si", "Ge", "Si", "Ge", "Ge", "Ge", "Ge", "Ge", "Ge", "Si", "Ge", "Ge", "Ge", "Ge", "Ge", "Ge", "Ge", "Ge", "Ge", "Ge", "Ge", "Ge", "Ge", "Ge", "Si", "Ge", "Si", "Si", "Si", "Ge", "Ge", "Ge", "Si", "Ge", "Si", "Ge", "Ge", "Ge", "Ge", "Ge", "Ge", "Si", "Ge", "Ge", "Ge", "Ge", "Ge", "Ge", "Ge", "Ge", "Ge", "Ge", "Ge", "Ge", "Ge", "Ge", "Ge", "Ge", "Ge", "Ge", "Ge", "Ge", "Ge", "Ge", "Ge", "Ge", "Ge", "Ge", "Ge", "Ge", "Ge", "Ge", "Ge", "Ge", "Ge", "Ge", "Ge", "Ge", "Ge", "Ge", "Ge", "Ge", "Ge", "Ge", "Ge", "Ge", "Ge", "Ge", "Ge", "Ge", "Ge", "Ge", "Ge", "Ge", "Ge", "Ge", "Ge", "Ge", "Ge", "Ge", "Ge", "Ge", "Ge", "Ge", "Ge", "Ge", "Ge", "Ge", "Ge", "Ge", "Ge", "Ge", "Ge", "Ge", "Ge", "Ge", "Ge", "Ge", "Ge"], "positions_A": [[0.024, 0.002, 1.029], [7.973, 1.413, 2.99], [1.965, 2.809, 2.926], [1.987, 4.235, 0.992], [0.001, 0.051, 4.933], [0.007, 1.393, 6.885], [1.959, 2.817, 6.916], [1.985, 4.231, 4.916], [0.026, 5.638, 1.01], [0.01, 7.064, 2.942], [1.962, 8.48, 2.932], [1.987, 9.897, 0.994], [0.002, 5.666, 4.89], [0.006, 7.059, 6.901], [1.99, 8.505, 6.914], [1.957, 9.928, 4.914], [3.972, 11.268, 0.984], [4.017, 1.438, 2.939], [6.027, 2.783, 2.953], [6.006, 4.212, 1.022], [3.995, -0.001, 4.91], [3.986, 1.413, 6.901], [6.029, 2.787, 6.896], [6.008, 4.208, 4.893], [3.972, 5.606, 0.998], [3.986, 7.074, 2.956], [6.029, 8.449, 2.951], [6.004, 9.888, 0.98], [3.995, 5.626, 4.92], [3.99, 7.063, 6.898], [6.002, 8.473, 6.894], [6.035, 9.919, 4.918], [0.024, 0.019, 8.87], [7.973, 1.416, 10.847], [1.965, 2.813, 10.808], [1.982, 4.226, 8.866], [-0.003, 0.053, 12.791], [-0.002, 1.392, 14.745], [1.961, 2.795, 14.778], [1.983, 4.234, 12.798], [0.026, 5.635, 8.894], [0.01, 7.064, 10.824], [1.96, 8.482, 10.807], [1.984, 9.901, 8.87], [-0.002, 5.667, 12.773], [-0.003, 7.065, 14.781], [1.99, 8.487, 14.77], [1.955, 9.931, 12.789], [3.971, 11.268, 8.875], [4.015, 1.438, 10.829], [6.026, 2.783, 10.829], [6.01, 4.205, 8.894], [3.998, -0.004, 12.799], [3.996, 1.416, 14.785], [6.029, 2.799, 14.772], [6.009, 4.209, 12.766], [3.971, 5.601, 8.871], [3.985, 7.069, 10.834], [6.029, 8.447, 10.836], [6.006, 9.894, 8.871], [3.998, 5.624, 12.802], [3.998, 7.074, 14.771], [6.0, 8.49, 14.785], [6.035, 9.921, 12.799], [7.99, 0.024, 16.729], [7.99, 1.417, 18.749], [1.998, 2.83, 18.773], [1.991, 4.229, 16.767], [7.989, 0.003, 20.753], [7.99, 1.414, 22.758], [1.997, 2.828, 22.767], [1.997, 4.242, 20.771], [7.99, 0.005, 24.763], [7.989, 1.413, 26.769], [1.997, 2.826, 26.767], [1.996, 4.238, 24.767], [7.993, -0.0, 28.772], [8.001, 1.415, 30.772], [1.996, 2.852, 30.779], [1.999, 4.24, 28.764], [7.99, 5.65, 16.775], [7.989, 7.065, 18.771], [1.996, 8.479, 18.767], [1.993, 9.896, 16.77], [7.989, 5.654, 20.77], [7.99, 7.065, 22.768], [1.996, 8.479, 22.768], [1.997, 9.889, 20.767], [7.99, 5.653, 24.766], [7.988, 7.065, 26.765], [1.997, 8.477, 26.767], [1.997, 9.89, 24.768], [7.993, 5.653, 28.763], [8.0, 7.06, 30.763], [1.996, 8.499, 30.789], [2.0, 9.886, 28.768], [3.994, 0.005, 16.78], [3.994, 1.416, 18.777], [5.992, 2.83, 18.769], [5.998, 4.231, 16.762], [3.995, 0.002, 20.772], [3.994, 1.415, 22.767], [5.992, 2.827, 22.766], [5.992, 4.241, 20.768], [3.995, 0.004, 24.763], [3.996, 1.415, 26.761], [5.992, 2.83, 26.768], [5.993, 4.239, 24.766], [3.992, 0.006, 28.759], [3.984, 1.413, 30.758], [5.994, 2.816, 30.764], [5.991, 4.241, 28.771], [3.994, 5.646, 16.76], [3.995, 7.06, 18.762], [5.993, 8.479, 18.77], [5.996, 9.899, 16.778], [3.995, 5.655, 20.767], [3.994, 7.066, 22.766], [5.993, 8.478, 22.767], [5.991, 9.889, 20.769], [3.995, 5.652, 24.763], [3.996, 7.065, 26.76], [5.992, 8.481, 26.76], [5.992, 9.892, 24.762], [3.992, 5.658, 28.76], [3.986, 7.056, 30.769], [5.994, 8.462, 30.752], [5.99, 9.887, 28.763]]}, "run_times": ["r²SCAN+rVV10 relaxation of a strained layer in VASP, 2 runs (4 to 32 atoms): 65 to 1,587 s each on 16 vCPUs (AMD EPYC, Intel Xeon).", "r²SCAN and HSE06 levels of a strained layer in VASP, 2 runs (4 to 32 atoms): 246 to 1,457 s each on 16 vCPUs (AMD EPYC, Intel Xeon).", "r²SCAN levels of a strained layer, without and with spin–orbit coupling, in VASP, 2 runs (4 to 32 atoms): 62 to 992 s each on 16 vCPUs (AMD EPYC, Intel Xeon).", "r²SCAN relaxation of the superlattice in VASP (128 atoms): 2,368 s on 60 vCPUs (AMD EPYC)."]}